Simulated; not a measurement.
{"formula": "NdAlO3", "space_group": "R-3c", "property": "the electronic and static permittivities, Born charges and optical vibrations at Γ", "method": {"name": "the dielectric response, starting from the crystal as relaxed in r²SCANh", "program": "our DFT code", "run_in": "r²SCANh", "as_run": ["Our DFT code calculated the response to a field and the vibrations at Γ by perturbation theory in r²SCANh, for the relaxed crystal."], "by_quantity": ["birefringence: r²SCANh, of the electrons alone, at long wavelengths; in size", "refractive index: r²SCANh, of the electrons alone, at long wavelengths"], "in_general": "Perturbation theory gives the electronic permittivity and, except in most magnets, the Born charges. Where it can't take the ground state's functional, another stands in. Harmonic vibrations give the ions' part. Against measurements, r²SCAN's electronic permittivity was typically 5% off (HSE06's 2%), at worst 31% high or 66% low, and the top frequency 3%. Across 120 crystals, r²SCAN's static permittivity was typically 4% off below 20, and 21% above. Our DFT code gives the electrons' response and force constants. A repeat uses VASP. Our own scripts take slopes where runs give only forces or Berry phases, impose symmetry and sum rules, find the modes, and apply Gonze and Lee's formulas.", "caveats": ["Our PAW files hold the 4f electrons of Nd in the core, as those of a trivalent ion, so its 4f moments and levels are left out unless a method treats that shell by name."]}, "notes": ["Our DFT code calculated the response to a field and the vibrations at Γ by perturbation theory in r²SCANh, for the relaxed crystal."], "structure": {"cell": {"a": 5.323, "c": 12.884}, "sites": [["Nd", "6a", 0, 0, 0.25], ["Al", "6b", 0, 0, 0], ["O", "18e", 0.4515, 0, 0.25]], "relaxed_in": "r²SCANh", "starting_structure": "a calculated one from the Materials Project"}, "values": {"electronic_permittivity": 4.08, "static_permittivity": 22.6, "refractive_index": 2.02, "birefringence": 0.027, "lowest_optical_vibration_at_Γ_in_cm⁻¹": 61, "highest_vibration_at_Γ_without_the_longitudinal_shift_in_cm⁻¹": 785, "highest_vibration_at_Γ_with_the_longitudinal_shift_in_cm⁻¹": 785}, "notes_on_the_results": {"notes": ["Electronic permittivity ε∞, with the ions held: 4.12 in the plane of a and b and 4.01 along c, with a mean of 4.08. Well below the gap and above the vibrations, the mean gives a refractive index of 2.020, and the birefringence is 0.027, with the lower index for a field along c.", "Born charges in e, as means over directions: Nd +4.19, Al +2.96, O −2.38.", "Static permittivity, with the ions free and the cell held: 19.3 in the plane of a and b and 29.2 along c, with a mean of 22.6. Of the 18.5 that the ions add to the mean, 7.10 comes from the vibration at 154 cm⁻¹ (kinetic energy 55% O, 33% Nd and 12% Al), 6.85 from that at 204 cm⁻¹ (53% O, 31% Nd and 16% Al) and 2.99 from that at 445 cm⁻¹ (62% Al and 38% O). The polar vibrations' mean frequency, weighted by what each adds and taken over inverse squares, is 195 cm⁻¹.", "Optical vibrations at Γ, without the longitudinal shift, run from 61 to 785 cm⁻¹, and number 27. The lowest one's kinetic energy is 84% O and 16% Nd, and the highest one's 100% O. With the field that a long polar wave brings, the polar vibrations reach 763 cm⁻¹ at most, so the highest frequency is still the 785 of one that isn't polar."]}, "run_times": {"this_calculation": ["Our DFT code, r²SCANh DFPT Γ-point phonons with their ground state (10 atoms, 108 k-points): 5.6 min on 16 vCPUs (AMD EPYC).", "Our DFT code, r²SCANh single point (10 atoms, 3×3×3 k-mesh): 5 s on 16 vCPUs (AMD EPYC).", "Our DFT code, r²SCANh DFPT permittivity and Born charges with their ground state, 2 runs (10 atoms): 39 s (3×3×3 k-mesh) and 5.6 min (108 k-points) on 16 vCPUs (AMD EPYC).", "Together these used 3.2 vCPU-hours."]}}